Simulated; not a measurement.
{"formula": "K2AuSb", "space_group": "Cmcm", "property": "orbital make-up of the electronic states", "method": {"name": "r²SCAN+rVV10, with Löwdin's projections of the states", "program": "our DFT code", "known_error": "In our tests on 61 crystals, our DFT code and VASP agreed within 0.05 eV on a centre and 1 point on a share nine times in ten, but another choice of orbitals often changes a share by 10 to 60% of itself, and typically moves a centre by 0.1 eV, or by 0.3 for an early metal's d and 0.7 for a metal's p."}, "notes": ["Our DFT code projects the states on free atoms' orbitals, made orthogonal by Löwdin's method, and our own script averages over energy, so counts and shares are approximate.", "A shell's centre is the mean energy of the middle 80% of its filled states, over all its element's atoms, and its marks are the means around their 10% and 90% points. Its count includes its share of the bonds, so a formally empty shell has one too.", "Energies are from the valence-band top, and states are counted down to −12 eV, or −17 for K 3p, Sb 5s and Sb 5p. A shell may have gaps between its marks, so its centre is a mean and needn't be a level. Weight in a distant band can pull a mark far out, and the centre too.", "The shares of the highest filled and the lowest empty state are means over any states that are degenerate with them. Those within 0.3 eV can differ, since a flatter band nearby can outweigh that state.", "These states are calculated without spin–orbit coupling, which would split Au 5d and Sb 5p.", "The remaining notes are on the crystal's structure and ground state.", "Without spin–orbit coupling, a narrow gap in r²SCAN+rVV10 of a compound of Sb, Te, Hg or Tl can be too wide as well as too narrow."], "caution": "Some of these results are doubtful; see the notes after them.", "values": {"filled_shells": {"K 3p": {"electrons_per_atom": 6.0, "centre_eV": -14.73, "lower_mark_eV": -14.9, "upper_mark_eV": -14.6}, "Au 5d": {"electrons_per_atom": 9.8, "centre_eV": -3.69, "lower_mark_eV": -4.5, "upper_mark_eV": -2.8}, "Sb 5s": {"electrons_per_atom": 1.7, "centre_eV": -8.51, "lower_mark_eV": -9.3, "upper_mark_eV": -4.7}, "Sb 5p": {"electrons_per_atom": 4.4, "centre_eV": -1.41, "lower_mark_eV": -4.2, "upper_mark_eV": -0.3}}, "shares_within_0.3_eV_of_the_valence_band_top_percent": {"Sb 5p": 77, "Au 5d": 11, "the rest": 12}, "shares_within_0.3_eV_of_the_conduction_band_bottom_percent": {"Sb 5p": 6, "Au 5d": 1, "the rest": 93}, "shares_of_the_highest_filled_state_percent": {"Sb 5p": 81, "Au 5d": 11, "the rest": 8}, "shares_of_the_lowest_empty_state_percent": {"Sb 5p": 2, "the rest": 97}}, "structure": {"cell": {"a": 10.383, "b": 7.841, "c": 6.458}, "sites": [["K", "8g", 0.1701, 0.3329, 0.25], ["Au", "4a", 0, 0, 0], ["Sb", "4c", 0, 0.7308, 0.25]], "relaxed_in": "r²SCAN+rVV10", "starting_structure": "a calculated one from the Materials Project"}, "ground_state": {"method": "r²SCAN+rVV10", "program": "our DFT code", "energy_above_hull_meV_per_atom": 0, "magnetic_order": "none"}, "notes_on_the_results": {"notes": ["The highest energy at which K 3p holds most of the states is −14.53 eV, and the next band begins 5.00 eV above that.", "The rest of the states lies in shells that aren't named, such as most elements' outer s, or in no orbital, as between the atoms. At the conduction-band bottom it is so large that the named shells are a poor description. Most metals' empty p shells aren't projected on, so their neighbours' counts and shares take in part of that weight."]}, "run_times": {"this_property": ["Our DFT code, r²SCAN+rVV10 single point with density of states (8 atoms, 4×4×4 k-mesh, 9×9×9 k-mesh for the density of states): 17 s on 16 vCPUs (AMD EPYC)."]}}